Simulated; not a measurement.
{"property": "core-level binding energies and their shifts (XPS)", "surface": "hydroxylated monoclinic ZrO₂(-111), with 4.5 bridging OH per nm²", "species": "SF6 (sulfur hexafluoride), adsorbed whole. 1 of its F is bonded to 1 Zr of the surface.", "structure_from": "r²SCAN+rVV10 in our DFT code relaxed it, after a search with a learned potential. It's the lowest structure found in which the adsorbate stays whole, and its reactions, which may lead lower, weren't searched for. In that functional it lies at -0.42 eV from the clean slab and the free adsorbate.", "series": ["Core levels after adsorption of fluorinating gases on hydroxylated monoclinic ZrO₂(-111), with 4.5 bridging OH per nm², changing the gas", "Core levels after adsorption of compounds of S on hydroxylated monoclinic ZrO₂(-111), with 4.5 bridging OH per nm², changing the ligands", "Core levels after adsorption of SF6 on hydroxylated crystalline oxides, changing the oxide", "Core levels after adsorption of SF6 on monoclinic ZrO₂(-111), changing how the surface is ended"], "slab": "The slab was cut from the bulk crystal, with 3 trilayers, of which the lowest is held. Water was split on it, at places that were sought with the learned potential PET-MAD and ranked in r²SCAN+rVV10. Its back has the same ending, which is held too. Here its cell has 12 H, 78 O, 36 Zr, S and 6 F in all, on 1.33 nm², which makes 0.75 of the added species per nm². Every OH bridges two Zr, whereas half of those on the like face of HfO₂ are terminal, so the two differ in their sites as well as their cation.", "definition": "A binding energy is the energy that takes one electron out of that atom's core shell, with the other electrons relaxed and the nuclei held, as in the main line of an X-ray photoelectron spectrum (XPS). It counts from the clean face's vacuum level, with the substrate's own lines held where they are on the clean face, as spectra are aligned in practice. A measured spectrum counts from the sample's Fermi level, and so lies several eV lower, so it's the distances between the lines here, the substrate's included, that compare with one. A shift is this line less the other, so that a positive one is a higher binding energy. Its initial-state part is the change in the depth of the shell's Kohn–Sham level without a hole, and its final-state part is the rest, which is negative where the hole is better screened. Satellites, multiplets and vibrations are left out.", "method": "Plane-wave PAW DFT in VASP 6.6.1, in r²SCAN, HSE06 and PBEsol, all on that one structure, with a cutoff of 450 eV, real-space projectors, Gaussian smearing of 0.05 eV, the Γ point, and the Coulomb kernel cut off across the vacuum. The PAW files are H, O, Zr_sv, S_GW and F. Each energy is the difference of two self-consistent total energies, with and without the hole (ΔSCF). The hole is spherical and has no spin, and the rest of the core is frozen. The runs have no spin. The electron leaves the slab. Our own classical correction turns the thin slab, with a hole in every cell, into a thick solid with one hole. It treats the hole as a charge in a layered dielectric (after Komsa and Pasquarello, Phys. Rev. Lett. 110, 095505, 2013), whose permittivity is the slab's own answer to a field in r²SCAN. With a hole the bands' fillings are held, with few or no empty bands, so VASP's warnings of too few bands and of their order are expected. The energy is minimised until a step gains under 3 meV, or for at most 16 steps (twice, if those still gain over 30), in PBEsol from the ground state's orbitals, and then in each other functional from the last one's. That aims at the state which grows out of the ground state, though where the hole pulls an empty level down, electrons can drift into it. Charges are Bader's, from critic2, and count the hole's own. They're only a rough guide to a shift, since a hole makes its atom's basin swell, and the border between two atoms of one element moves easily. So a species' gain of Bader electrons overstates what the hole draws from the slab, most of all where its atom is bonded to the surface. A bond here is a distance within about 0.4 Å of the sum of two covalent radii.", "scale": "The calculation gives only differences, so each functional is made to match one measured line of each element, which no shift depends on: F 1s at 694.31 eV in HF gas (as given by Beach, 1985); S 2p3/2 at 170.2 eV in H2S gas (as given by Jolly, 1980); Zr 3d5/2 at 178.8 eV from the Fermi level in zirconium (as given by the X-Ray Data Booklet), with HSE06 made to match r²SCAN on ZrCl4 gas instead; O 1s at 539.9 eV in H2O gas (as given by Ozaki et al., 2016). ", "known_errors": "Our lab check was on OH, water and small molecules on oxides, half of them on TiO₂. r²SCAN missed 14 measured shifts between two lines of one element in one sample by 0.30 eV on average, or 11% of their mean size (HSE06 by 0.31 eV and PBEsol by 0.29 eV), and by 1.1 at most, and had the right sign in 14 of the 14 of 0.2 eV or more. It missed 4 distances between lines of unlike elements by 0.34 eV on average, or 0.16% (HSE06 by 0.26 eV and PBEsol by 0.53 eV), and by 0.5 at most. That met our own marks. It had no case like this one, with such a species on this sort of substrate, so these values' errors may be larger. A transition metal's own line in a compound is less sure: r²SCAN missed 6 measured shifts of Ti, Cr, Fe and Co between gases by 0.45 eV on average, or 18% (HSE06 by 0.30 eV). The scale of Zr is set in a metallic crystal, and carries over to other materials less well. On such scales r²SCAN's binding energies of gases were off from measurements by -0.1 to +0.1 eV for Sn, -1.2 to -0.3 eV for Ti, -1.1 to -0.3 eV for Cr, +0.3 to +0.4 eV for Fe and +0.2 to +0.9 eV for Co (at most 0.3%), and no other element was tested. A distance between such a line and another element's has that error too, and shifts between like compounds should be surer. On the molecules by which we chose the PAW files, r²SCAN's shifts differed on average from those of all-electron PySCF, whose whole core relaxes, by 0.03 eV for F (3%; 8 molecules; 0.01 eV in the final-state part alone), 0.29 eV for S (6%; 6 molecules; 0.05 eV in the final-state part alone), 0.05 eV for Zr (2%; 4 molecules; 0.05 eV in the final-state part alone) and 0.03 eV for O (2%; 8 molecules; 0.05 eV in the final-state part alone). In tests on a few insulators and semiconductors, a line moved by 0.03 eV on average and 0.16 at most with the holes twice as far apart, at the same coverage (21 holes, in PBEsol); by 0.03 eV on average and 0.10 at most with a thicker slab (9 holes, in PBEsol); by 0.01 eV on average and 0.08 at most with a finer k-mesh (15 holes, in PBEsol); by 0.03 eV on average and 0.13 at most with a cutoff of 600 eV and exact projectors (9 holes, in r²SCAN). Between our thin slabs of one compound, the distance of the substrate's own lines from each other varies by up to about 0.4 eV (0.7 in SrTiO₃). No shift of a surface species from a free molecule was checked against measurements, and such a one also has the error of the face's vacuum level. The lines are for this coverage, and include the field of the species in the other cells. In three PBEsol tests outside metals, a quarter of the coverage moved a line by 0.14 to 0.37 eV, or 14 to 27% of the species' change to the vacuum level. A line also depends on its structure: bonds 0.02 Å shorter moved one molecule's Hf 4f by 0.22 eV.", "substrate": {"about": "Its own lines are of a hole on one atom near the clean slab's middle, which is only 5 Å under its outermost atoms, moved by their initial-state shifts to the mean of that element's atoms there.", "binding_energy_eV": {"Zr 3d5/2": {"r²SCAN": 186.1, "HSE06": 186.12, "PBEsol": 185.78}, "O 1s": {"r²SCAN": 534.66, "HSE06": 534.63, "PBEsol": 534.83}}, "standard_deviation_of_those_atoms'_levels_in_r²SCAN_eV": {"Zr": 0.05, "O": 0.22}, "electronic_permittivity_in_the_slab's_middle_in_r²SCAN": 4.9, "change_of_the_vacuum_level_from_the_clean_face's_in_r²SCAN_eV": -0.16}, "lines": [{"line": "F 1s", "atom": "F1", "which_is": "F in SF6, bonded to S, and to Zr of the surface", "atoms_like_it_with_itself": 1, "bond_lengths_ang": {"S": [1.6], "surface Zr": [2.68]}, "height_over_the_clean_face's_outermost_heavy_atom_ang": 1.0, "doubt": "Its energy was slow to settle, probably as electrons drifted into a level that the hole pulls down. So every functional's value may include some or all of that transfer, and a measured line may be split, or lie higher. ", "binding_energy_eV": {"r²SCAN": 693.72, "HSE06": 693.79, "PBEsol": 693.55}, "shifts": [{"from": "free SF6's F bonded to S", "eV": {"r²SCAN": -1.16, "HSE06": -1.1, "PBEsol": -1.24}, "initial-state_part_in_r²SCAN_eV": 0.46, "final-state_part_in_r²SCAN_eV": -1.62}], "in_r²SCAN": {"bader_charge_without_and_with_the_hole_e": [-0.69, 0.02], "species'_gain_of_bader_electrons_with_the_hole": 0.13, "correction_for_the_hole's_images_already_included_eV": 2.68}}, {"line": "S 2p3/2", "atom": "S2", "which_is": "S in SF6, bonded to 6 F", "atoms_like_it_with_itself": 1, "bond_lengths_ang": {"F": [1.56, 1.57, 1.57, 1.57, 1.58, 1.6]}, "height_over_the_clean_face's_outermost_heavy_atom_ang": 2.2, "binding_energy_eV": {"r²SCAN": null, "HSE06": null, "PBEsol": null}}, {"line": "F 1s", "atom": "F3", "which_is": "F in SF6, bonded to S", "atoms_like_it_with_itself": 5, "bond_lengths_ang": {"S": [1.57]}, "height_over_the_clean_face's_outermost_heavy_atom_ang": 3.2, "doubt": "Its energy was slow to settle, probably as electrons drifted into a level that the hole pulls down. So every functional's value may include some or all of that transfer, and a measured line may be split, or lie higher. ", "binding_energy_eV": {"r²SCAN": 693.72, "HSE06": 693.99, "PBEsol": 693.51}, "shifts": [{"from": "free SF6's F bonded to S", "eV": {"r²SCAN": -1.16, "HSE06": -0.9, "PBEsol": -1.28}, "initial-state_part_in_r²SCAN_eV": 0.34, "final-state_part_in_r²SCAN_eV": -1.5}], "in_r²SCAN": {"bader_charge_without_and_with_the_hole_e": [-0.67, 0.04], "species'_gain_of_bader_electrons_with_the_hole": 0.29, "range_of_the_like_atoms'_initial-state_shifts_from_this_one_eV": [-0.05, 0.04], "correction_for_the_hole's_images_already_included_eV": 2.78}}, {"line": "Zr 3d5/2", "atom": "Zr4", "which_is": "surface Zr bonded to 6 O, and to F of the species", "atoms_like_it_with_itself": 1, "bond_lengths_ang": {"O": [1.98, 2.05, 2.09, 2.1, 2.22, 2.32], "species F": [2.68]}, "height_over_the_clean_face's_outermost_heavy_atom_ang": -1.6, "binding_energy_eV": {"r²SCAN": 185.9, "HSE06": 185.92, "PBEsol": 185.61}, "shifts": [{"from": "the substrate's own line", "eV": {"r²SCAN": -0.21, "HSE06": -0.21, "PBEsol": -0.17}, "initial-state_part_in_r²SCAN_eV": -0.32, "final-state_part_in_r²SCAN_eV": 0.11}], "in_r²SCAN": {"bader_charge_without_and_with_the_hole_e": [2.63, 2.69], "correction_for_the_hole's_images_already_included_eV": 2.2}}], "agreement_of_the_functionals": {"shifts_whose_sign_they_agree_on": 3, "shifts_whose_sign_they_disagree_on": 0, "their_mean_span": "0.19 eV, or 22% of the shifts' mean size"}, "clean_face's_top_atoms'_binding_energies_in_r²SCAN_eV": ["Zr bonded to 7 O, 1.2 Å deep: 186.55", "Zr bonded to 6 O, 1.7 Å deep: 185.88", "Zr bonded to 7 O, 2.0 Å deep: 186.24"], "structure": {"about": "In Å, with z along the outward normal. The atoms with lines are numbered, and the rest of the species and the slab's nearest atoms follow.", "cell_ang": [[11.97, 0.0, 0.0], [-4.981, 11.115, 0.0], [0.0, 0.0, 24.0]], "atoms": ["F1 0.00 0.00 0.00", "S2 -0.94 0.25 1.27", "F3 0.30 0.00 2.20", "Zr4 -0.53 -0.18 -2.62", "F -0.60 1.77 1.21", "F -2.17 0.48 0.31", "F -1.27 -1.29 1.30", "F -1.86 0.48 2.52", "O -0.59 -0.56 -4.56", "O -0.94 1.79 -2.24", "O 1.46 0.44 -2.75", "O -1.81 -1.69 -1.90", "O 0.71 -1.96 -2.16", "O -2.69 0.31 -3.31", "H -4.23 -0.25 -0.73", "O -2.13 3.40 -0.98", "H 3.05 0.44 -0.58", "O -4.74 -0.89 -1.24", "H -3.26 -3.26 -0.58", "Zr 2.63 -1.36 -2.68", "Zr -2.36 0.42 -5.42", "Zr -3.60 -1.67 -2.98", "O 1.57 2.82 -1.24", "Zr -0.83 -3.61 -2.22", "Zr -3.02 2.35 -2.68", "H -2.58 4.15 -0.58"]}, "run_times": ["the ground state of a slab in VASP, in PBEsol and then r²SCAN and then HSE06, with its answer to a field (133 atoms): 3,443 s on 16 vCPUs (AMD EPYC).", "a core hole of a slab in VASP, in PBEsol and then r²SCAN and then HSE06, 4 runs (133 atoms): 2,119 to 5,134 s each on 16 vCPUs (AMD EPYC, Intel Xeon)."]}